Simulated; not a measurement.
{"formula": "Ca4Ru", "space_group": "Ibam", "property": "Mössbauer parameters", "of": {"nucleus": "99Ru"}, "method": {"name": "r²SCAN+rVV10", "program": "dft", "known_error": "In our tests its isomer shifts missed 11 measured ones by 0.06 mm/s on average, of a range of 1.9."}, "notes": ["The parameters are for atoms at rest. Velocities are for the γ ray of 89.4 keV. The coupling is eQVzz, for the excited level's tabulated quadrupole moment Q of +231 mb (Stone, IAEA, INDC(NDS)-0833, 2021).", "The isomer shift is against Ru metal, from the density at the nucleus by a straight line that is fitted to the measured shifts of 11 sites. Four of those are complex ions, which we calculated in salts of our own choice. We haven't compared this nucleus's calculated couplings with measured ones."], "values": {"sites": {"Ru": {"isomer_shift_mm_per_s": -0.08, "quadrupole_coupling_mm_per_s": -0.87, "Vzz_1e21_V_per_m2": -11.2, "asymmetry": 0.01, "Vzz_axis": "along c"}}}, "structure": {"cell": {"a": 7.249, "b": 14.322, "c": 6.469}, "sites": [["Ca", "8j", 0.1421, 0.1583, 0], ["Ca", "8j", 0.2024, 0.4279, 0], ["Ru", "4a", 0, 0, 0.25]], "relaxed_in": "r²SCAN+rVV10", "starting_structure": "a calculated one from the Alexandria database"}, "ground_state": {"method": "r²SCAN+rVV10", "program": "dft", "energy_above_hull_meV_per_atom": 100, "magnetic_order": "none"}, "notes_on_the_results": {"notes": ["By Löwdin's projections, Ru's d orbitals hold 7.81 electrons, and dxy + dx²−y² − (dxz + dyz)/2 − dz² is +0.09, with z along the axis of Vzz. These counts move charge from anions to cations, so they compare only between sites with like neighbours, and to about 0.03 electron. A positive imbalance makes Vzz more positive, but uneven p orbitals, which aren't counted, often outweigh it."]}, "run_times": {"this_property": ["r²SCAN+rVV10 single point with electric field gradients, 2 runs (10 atoms): 16 s (600 k-points) and 30 s (1,176 k-points) on 16 vCPUs (AMD EPYC).", "r²SCAN+rVV10 single point (10 atoms, 256 k-points): 16 s on 16 vCPUs (AMD EPYC).", "Together these used 17 vCPU-minutes."]}}